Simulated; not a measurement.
{"material": "amorphous SiO₂/largely crystalline HfO₂ with an oxide layer of 75% Ge and 25% B", "family": "dipole layers between amorphous silica and largely crystalline hafnia", "design": {"dopant": "Ge", "codopant": "B", "share": 25}, "added_cations_1e14_per_cm2": {"B": 1.81, "Ge": 5.44}, "method": "Learned potentials made this structure. NEP89 quenched the two films, and PET-MAD relaxed them, and then, with every mass set to 25 u, melted the middle of the stack at 5000 K, held it at 3200 K for 4.5 ps, cooled it to 1400 K in 9 ps and then to 100 K, and relaxed it. r²SCAN at 500 eV (PAW, Γ point, dipole correction) then relaxed it for up to 12 steps, towards 0.12 eV/Å. Atoms tagged 0 stayed where the potentials put them, and those tagged 2 moved as one body. The undoped stacks' and crystalline oxides' values were calculated beforehand in the DFT code, with the same PAW files. A threshold shift is the vacuum step of a blank, which is the same stack with a layer of HfO₂, less this stack's.", "check_against_measurements": "This method missed its check: for six elements, differences between mean shifts were 0.32 V off, where 0.25 was allowed and predicting no change gives 0.44. That supports a large change's direction, and not its size. The other quantities are unchecked. No measured shift was compared for B. No measured shift was compared for Ge.", "limits": "There is no silicon channel, gate metal or fixed charge, and the layer was put at the interface by hand. The potentials have no explicit long-range electrostatics. PET-MAD's energies favour large dipoles more than r²SCAN's do, so it probably exaggerates differences between layers. The slab's free faces can set its gap. The melt's height is fixed by an assumed volume for each oxide, which the added thickness mostly repeats.", "note": "This is one small glass. Its step scatters from glass to glass by 0.6 to 1.2 V, depending on the layer, so only the mean of many is a prediction. A state's shares are as the DFT code divides it among the atoms, and another division would give other shares.", "zero_of_the_shifts": "The blank only adds HfO₂ to HfO₂, which should shift nothing, yet its vacuum step lies 0.26 ± 0.05 V from that of the stack with no layer, for an unknown cause. So the zero of these shifts is unsure by about that much, and those from the blank were mostly more negative than the measured ones. This layer's mean shift is negative from the blank and positive from the stack with no layer, so the calculation doesn't show which way it moves a threshold.", "threshold_shift_of_all_cells_V": {"mean": -0.161, "standard_error": 0.087, "cells": 124, "mean_from_the_stack_with_no_layer": 0.099}, "r2SCAN": {"vacuum_step_hafnia_less_silica_eV": -1.503, "slab_gap_eV": 4.188, "highest_filled_state_shares": {"O": 0.95, "Si": 0.0, "Hf": 0.05, "Ge": 0.0, "B": 0.0}, "lowest_empty_state_shares": {"O": 0.48, "Si": 0.0, "Hf": 0.42, "Ge": 0.1, "B": 0.0}, "threshold_shift_V": 0.769, "largest_force_left_eV_per_angstrom": 0.512, "dopants": {"B": {"effective_coordination_number": 2.97, "oxygen_bond_angstrom": 1.367, "share_of_its_oxygens_on_Si": 0.33, "share_of_its_oxygens_on_Hf": 0.17}, "Ge": {"effective_coordination_number": 4.09, "oxygen_bond_angstrom": 1.767, "share_of_its_oxygens_on_Si": 0.1, "share_of_its_oxygens_on_Hf": 0.67}}, "Si_O_Si_bridges": 44, "oxygens_on_one_Si": 8, "O_O_bonds": 0}, "structure_from_the_learned_potentials": {"cell_angstrom": [10.5, 10.5, 29.0], "elements": "O O Si O O O O O O O Si O O O Si Si O O Si Si O O Si Si O O Si O Si Si O Si Si Si Si Si O Si Si O Si O Si O O O O O Si O O O O O O Si O O O O O O O Si O O Si O O O O O O Hf Hf Hf O O O Hf O O O O O Hf O O O Hf Hf Hf O O O Hf O O O O O Hf O O O O O O O Hf O O O O Hf O Hf O O Hf Hf O O O Hf O O O O O Hf O Hf Hf Hf Hf O Hf O O O Hf O Hf O O O O O Ge O O Ge Ge Ge Ge Ge O B O O O O O O B O", "tags": "10100010110100101111011010000011100011111111101011110000100000100001011122112221211122111112122221211212212122121111121221112222222111121112222111111111111111111111111", "positions_angstrom": [[8.382, 8.584, 10.037], [10.096, 2.97, 6.081], [0.585, 10.275, 11.069], [10.276, 7.886, 8.205], [8.275, 9.634, 7.561], [0.673, 5.413, 7.323], [8.353, 4.954, 10.385], [6.567, 9.819, 5.416], [1.15, 6.364, 9.797], [1.306, 0.997, 11.806], [7.968, 6.648, 6.43], [10.015, 9.13, 18.125], [10.433, 0.871, 7.626], [6.603, 4.826, 8.422], [4.907, 8.388, 13.611], [10.237, 1.318, 6.071], [8.098, 1.077, 13.112], [10.474, 1.667, 13.889], [7.302, 1.576, 11.806], [2.301, 5.575, 10.62], [8.426, 7.992, 5.574], [3.778, 2.394, 11.09], [4.941, 3.296, 11.78], [3.906, 7.888, 7.98], [3.737, 6.264, 10.601], [9.047, 0.356, 5.447], [1.273, 0.52, 8.457], [5.052, 3.951, 6.601], [8.095, 9.594, 5.948], [8.754, 8.41, 8.513], [9.345, 0.561, 16.105], [4.842, 7.417, 10.623], [3.106, 2.716, 9.66], [2.573, 0.771, 5.917], [4.541, 2.48, 7.052], [5.128, 10.182, 6.082], [1.076, 7.616, 15.212], [0.651, 2.308, 12.534], [8.307, 9.789, 11.078], [8.692, 9.035, 12.497], [6.779, 5.211, 9.99], [4.856, 8.191, 12.011], [2.708, 4.495, 13.326], [2.498, 4.202, 9.779], [1.984, 5.455, 12.214], [2.347, 10.496, 7.353], [5.767, 4.222, 10.769], [4.578, 6.407, 7.832], [9.167, 3.539, 10.165], [10.334, 3.188, 11.344], [6.288, 6.717, 10.354], [5.992, 2.271, 12.42], [7.896, 7.128, 7.999], [5.435, 1.147, 6.763], [3.135, 2.264, 6.256], [9.962, 4.317, 7.044], [6.958, 0.139, 11.042], [4.354, 2.448, 8.658], [2.32, 7.533, 7.742], [6.473, 6.124, 6.073], [8.878, 5.3, 6.32], [1.109, 0.936, 5.236], [4.338, 8.431, 9.449], [0.96, 6.769, 8.217], [9.624, 3.639, 8.49], [4.681, 8.892, 6.967], [5.628, 5.337, 7.224], [1.835, 1.852, 9.176], [3.78, 10.468, 5.158], [9.567, 0.254, 10.748], [1.836, 3.154, 13.203], [1.206, 9.915, 9.626], [5.756, 5.716, 21.832], [7.011, 2.214, 23.413], [0.249, 2.271, 19.669], [5.612, 2.329, 19.679], [8.479, 5.718, 22.018], [5.757, 2.214, 21.831], [5.719, 0.465, 23.788], [3.284, 7.289, 18.434], [5.717, 7.471, 23.788], [9.394, 2.124, 18.308], [2.597, 9.222, 18.704], [7.157, 7.36, 19.788], [0.464, 3.966, 23.78], [9.596, 7.466, 22.306], [9.796, 0.28, 20.11], [9.811, 7.549, 20.193], [5.312, 4.323, 16.342], [6.119, 9.334, 19.608], [8.72, 0.298, 18.183], [7.013, 9.213, 23.413], [7.042, 0.636, 19.638], [3.232, 2.217, 22.028], [5.76, 9.211, 21.83], [9.594, 3.966, 22.305], [0.465, 0.466, 23.78], [3.454, 9.074, 14.016], [8.481, 9.215, 22.02], [4.695, 4.067, 20.238], [4.778, 10.286, 17.838], [4.343, 7.469, 22.318], [6.673, 0.486, 15.86], [8.161, 7.464, 23.836], [2.906, 3.966, 23.84], [4.554, 7.588, 20.1], [5.718, 3.968, 23.788], [1.535, 3.694, 18.944], [8.158, 3.966, 23.832], [1.756, 9.215, 23.413], [9.817, 4.003, 20.272], [0.464, 7.466, 23.78], [3.343, 7.898, 16.463], [1.165, 2.479, 16.439], [5.844, 5.837, 19.7], [10.11, 6.059, 18.081], [2.74, 3.347, 17.205], [0.507, 5.71, 21.824], [1.771, 7.124, 19.711], [1.757, 5.714, 23.412], [7.013, 5.716, 23.413], [9.503, 5.692, 15.356], [7.78, 6.224, 17.01], [2.845, 5.404, 17.489], [9.594, 0.467, 22.307], [3.229, 9.219, 22.027], [2.905, 0.467, 23.842], [3.23, 5.718, 22.026], [0.504, 2.214, 21.826], [8.16, 0.465, 23.835], [4.345, 0.467, 22.319], [6.285, 2.193, 17.666], [8.697, 7.478, 18.393], [0.732, 9.133, 19.732], [4.271, 5.972, 15.898], [4.346, 3.968, 22.316], [2.828, 4.969, 14.873], [7.84, 10.15, 14.51], [5.104, 6.454, 17.927], [0.506, 9.211, 21.825], [8.477, 2.215, 22.019], [1.758, 2.216, 23.412], [2.904, 7.466, 23.841], [0.583, 5.465, 19.592], [8.193, 4.014, 16.259], [9.96, 7.118, 13.055], [1.684, 0.736, 19.523], [6.841, 4.186, 18.955], [4.252, 4.215, 12.902], [3.305, 0.378, 18.887], [1.616, 10.373, 15.735], [0.524, 8.896, 11.926], [0.399, 1.182, 15.535], [6.756, 3.881, 17.203], [5.268, 1.063, 16.627], [9.917, 7.278, 14.804], [2.316, 8.828, 15.317], [3.772, 2.154, 18.636], [9.91, 8.314, 12.462], [4.541, 0.373, 20.221], [3.891, 1.918, 16.085], [8.818, 8.529, 15.25], [6.179, 9.311, 13.901], [8.019, 2.452, 10.615], [5.044, 6.976, 14.408], [8.524, 5.368, 16.241], [7.412, 9.152, 18.076]]}, "structure_after_r2SCAN": {"cell_angstrom": [10.5, 10.5, 29.0], "elements": "O O Si O O O O O O O Si O O O Si Si O O Si Si O O Si Si O O Si O Si Si O Si Si Si Si Si O Si Si O Si O Si O O O O O Si O O O O O O Si O O O O O O O Si O O Si O O O O O O Hf Hf Hf O O O Hf O O O O O Hf O O O Hf Hf Hf O O O Hf O O O O O Hf O O O O O O O Hf O O O O Hf O Hf O O Hf Hf O O O Hf O O O O O Hf O Hf Hf Hf Hf O Hf O O O Hf O Hf O O O O O Ge O O Ge Ge Ge Ge Ge O B O O O O O O B O", "tags": "10100010110100101111011010000011100011111111101011110000100000100001011122112221211122111112122221211212212122121111121221112222222111121112222111111111111111111111111", "positions_angstrom": [[8.297, 8.601, 10.017], [10.096, 2.97, 6.081], [0.442, 10.305, 11.064], [10.276, 7.886, 8.205], [8.275, 9.634, 7.561], [0.673, 5.413, 7.323], [8.309, 5.012, 10.363], [6.567, 9.819, 5.416], [1.14, 6.356, 9.791], [1.084, 1.021, 11.879], [7.968, 6.648, 6.43], [9.707, 9.959, 17.821], [10.433, 0.871, 7.626], [6.603, 4.826, 8.422], [4.707, 8.631, 13.442], [10.237, 1.318, 6.071], [8.025, 1.022, 13.062], [10.145, 2.273, 13.728], [7.258, 1.632, 11.774], [2.297, 5.619, 10.644], [8.426, 7.992, 5.574], [3.784, 2.4, 11.111], [4.908, 3.351, 11.808], [3.906, 7.888, 7.98], [3.666, 6.436, 10.75], [9.047, 0.356, 5.447], [1.273, 0.52, 8.457], [5.052, 3.951, 6.601], [8.095, 9.594, 5.948], [8.754, 8.41, 8.513], [8.969, 1.025, 15.847], [4.828, 7.525, 10.61], [3.126, 2.731, 9.674], [2.573, 0.771, 5.917], [4.541, 2.48, 7.052], [5.128, 10.182, 6.082], [1.078, 7.889, 14.982], [0.568, 2.469, 12.418], [8.171, 9.827, 11.033], [8.494, 9.085, 12.472], [6.73, 5.248, 9.987], [4.973, 8.492, 11.863], [2.642, 4.487, 13.303], [2.611, 4.26, 9.808], [1.907, 5.458, 12.218], [2.347, 10.496, 7.353], [5.696, 4.284, 10.769], [4.578, 6.407, 7.832], [9.139, 3.613, 10.119], [10.383, 3.335, 11.185], [6.229, 6.752, 10.331], [6.004, 2.375, 12.441], [7.896, 7.128, 7.999], [5.435, 1.147, 6.763], [3.135, 2.264, 6.256], [9.962, 4.317, 7.044], [6.858, 0.236, 10.966], [4.354, 2.448, 8.658], [2.32, 7.533, 7.742], [6.473, 6.124, 6.073], [8.878, 5.3, 6.32], [1.109, 0.936, 5.236], [4.314, 8.486, 9.413], [0.96, 6.769, 8.217], [9.624, 3.639, 8.49], [4.681, 8.892, 6.967], [5.628, 5.337, 7.224], [1.852, 1.865, 9.179], [3.78, 10.468, 5.158], [9.443, 0.267, 10.673], [1.883, 3.102, 13.084], [1.159, 9.953, 9.659], [5.441, 6.467, 21.427], [6.696, 2.965, 23.008], [-0.062, 3.041, 19.253], [5.261, 3.021, 19.316], [8.164, 6.469, 21.614], [5.442, 2.966, 21.426], [5.404, 1.216, 23.383], [2.993, 8.021, 18.129], [5.402, 8.222, 23.383], [9.031, 2.88, 17.926], [2.237, 9.945, 18.259], [6.876, 8.068, 19.256], [0.149, 4.718, 23.375], [9.28, 8.218, 21.902], [9.473, 1.079, 19.77], [9.48, 8.264, 19.753], [4.811, 4.774, 16.261], [5.798, 9.997, 19.18], [8.355, 1.062, 17.987], [6.698, 9.964, 23.008], [6.722, 1.27, 19.372], [2.916, 2.968, 21.623], [5.444, 9.963, 21.425], [9.279, 4.718, 21.9], [0.15, 1.217, 23.376], [3.308, 9.508, 13.654], [8.166, 9.967, 21.615], [4.372, 4.788, 19.84], [4.496, 10.875, 17.54], [4.028, 8.22, 21.913], [6.222, 1.042, 15.253], [7.846, 8.216, 23.432], [2.591, 4.718, 23.435], [4.308, 8.309, 19.706], [5.403, 4.72, 23.384], [1.214, 4.4, 18.48], [7.843, 4.718, 23.427], [1.441, 9.966, 23.008], [9.55, 4.808, 19.838], [0.149, 8.218, 23.376], [3.232, 8.58, 16.155], [0.869, 2.755, 16.306], [5.634, 6.499, 19.295], [10.072, 7.049, 17.572], [2.403, 3.9, 16.745], [0.192, 6.462, 21.419], [1.508, 7.904, 19.451], [1.442, 6.465, 23.007], [6.698, 6.468, 23.008], [9.425, 5.854, 15.315], [7.598, 6.529, 16.828], [2.422, 6.19, 17.241], [9.279, 1.218, 21.902], [2.914, 9.97, 21.623], [2.59, 1.218, 23.438], [2.915, 6.469, 21.621], [0.189, 2.966, 21.421], [7.845, 1.216, 23.43], [4.03, 1.218, 21.914], [6.028, 2.628, 17.303], [8.45, 8.234, 17.822], [0.425, 9.853, 19.359], [3.857, 6.471, 15.76], [4.03, 4.72, 21.911], [2.565, 4.988, 14.87], [7.603, 10.338, 14.554], [4.802, 7.066, 17.569], [0.191, 9.963, 21.421], [8.162, 2.967, 21.614], [1.443, 2.967, 23.007], [2.588, 8.218, 23.436], [0.344, 6.251, 19.128], [7.713, 4.419, 15.803], [9.744, 7.241, 13.167], [1.368, 1.451, 19.189], [6.507, 4.699, 18.621], [4.206, 4.267, 12.941], [2.975, 1.072, 18.529], [1.172, 10.718, 15.158], [0.339, 8.933, 11.932], [0.044, 1.595, 15.284], [6.383, 4.349, 16.876], [4.95, 1.564, 16.236], [9.88, 7.478, 14.902], [2.136, 9.296, 14.937], [3.473, 2.827, 18.237], [9.71, 8.386, 12.489], [4.205, 1.075, 19.847], [3.519, 2.35, 15.734], [8.758, 8.701, 15.503], [6.041, 9.236, 14.075], [8.03, 2.519, 10.641], [4.453, 7.162, 14.058], [8.281, 5.67, 16.001], [7.092, 9.91, 17.58]]}, "run_times": ["melt and quench of 2 cells with the learned potential PET-MAD, 64 runs (167 atoms): 2,628 to 5,734 s each on 4 vCPUs (AMD EPYC, Intel Xeon).", "r²SCAN relaxation, 127 runs (167 atoms): 89 to 947 s each on 16 vCPUs (AMD EPYC, Intel Xeon).", "HSE06 single point, 4 runs (167 atoms): 550 to 1,149 s each on 16 vCPUs (AMD EPYC, Intel Xeon)."]}